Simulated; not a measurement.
{"formula": "CuAu2Zn", "space_group": "P4/mmm", "property": "plasma frequency and Fermi velocity", "method": {"name": "r²SCAN", "program": "The DFT code and BoltzTraP2 26.3.1", "known_error": "In our tests on 28 metals, its plasma frequencies missed the measured ones by 13% in the median and were mostly too high, most of all in the magnets Fe and FeSn, at 1.7 and 2.6 times the measured."}, "notes": ["BoltzTraP2 interpolated the bands from 752 irreducible k-points. The sums over the Fermi surface are at 300 K, without spin–orbit coupling. The plasma frequency is Drude's, unscreened. All electrons are taken to have one mean free path λ, which isn't calculated. Correlations that make electrons heavier are left out."], "caution": "The crystal's structure or ground state is in some doubt; see the notes after the results.", "structure": {"cell": {"a": 3.157, "c": 6.034}, "sites": [["Cu", "1a", 0, 0, 0], ["Au", "2h", 0.5, 0.5, 0.2465], ["Zn", "1b", 0, 0, 0.5]], "relaxed_in": "r²SCAN", "starting_structure": "a calculated one from the Open Quantum Materials Database"}, "values": {"plasma_frequency_eV": 8.96, "rms_fermi_velocity_1e5_m_per_s": 13.2, "resistivity_times_mean_free_path_1e-16_ohm_m2": 8.19, "lowest_plasma_frequency_eV": 8.92, "highest_plasma_frequency_eV": 9.05, "resistivity_times_mean_free_path_along_best_axis_1e-16_ohm_m2": 8.14, "resistivity_times_mean_free_path_along_worst_axis_1e-16_ohm_m2": 8.21}, "ground_state": {"method": "r²SCAN", "program": "dft", "energy_above_hull_meV_per_atom": 8, "magnetic_order": "none"}, "notes_on_the_results": {"notes": ["The plasma frequency is 8.92 eV in the ab plane and 9.05 along c, with a root mean square of 8.96. On their own k-mesh, these sums have 0.26 states per eV and atom at the Fermi level.", "The resistivity times λ is 8.21 × 10⁻¹⁶ Ω m² in the ab plane and 8.14 along c, with a harmonic mean of 8.19.", "The remaining notes are on the crystal's structure and ground state.", "The crystal's relaxation moved far from the starting structure.", "The crystal lies 8 meV per atom above another structure of this formula, one from the Materials Project in space group Fm-3m."]}, "run_times": {"this_property": ["r²SCAN single point with band energies, 5 runs (4 atoms, 810 k-points): from 9 s (bands at 126 k-points) to 19 s (bands at 752 k-points) on 4 vCPUs (Intel Xeon), summing to 74 s.", "BoltzTraP2, band interpolation and Boltzmann transport, 3 runs (4 atoms, 4 bands): from 5 s (126 irreducible k-points) to 8 s (752 irreducible k-points) on 4 vCPUs (AMD EPYC), summing to 18 s.", "Together these used 6.1 vCPU-minutes."]}}